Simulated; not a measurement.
{"formula": "La3AsS6", "space_group": "Cmc2_1", "property": "refractive index and optical absorption", "method": {"name": "r²SCAN+rVV10 by independent particles, moved to HSE06's gap, without excitons, local fields, phonons or spin–orbit coupling", "program": "dft", "known_error": "In our tests on 54 crystals with direct gaps over 1.2 eV, it missed the refractive index measured below the gap by 3% on average, while Abbe numbers were about a quarter too high, and absorption near the edge was often only half the measured."}, "notes": ["r²SCAN+rVV10 misplaces the f levels of La, so the transitions from or to them are unreliable.", "The onsets share the error of HSE06's gap. In our tests on 150 semiconductors to which it gave 1 to 4 eV, HSE06 missed the measured gap by 0.3 eV on average, and was up to about 1 eV too narrow in ionic ones.", "Coordinates of k are in the reciprocal axes of the conventional cell.", "The remaining notes are on the crystal's structure and ground state.", "The gap in r²SCAN+rVV10 is typically 20 to 30% too narrow, by our tests."], "structure": {"cell": {"a": 11.015, "b": 13.647, "c": 7.196}, "sites": [["La", "4a", 0, 0.103, 0], ["La", "8b", 0.1879, 0.3976, 0.0655], ["As", "4a", 0, 0.3217, 0.6349], ["S", "4a", 0, 0.2792, 0.2089], ["S", "4a", 0, 0.4722, 0.7977], ["S", "8b", 0.1586, 0.2445, 0.7728], ["S", "8b", 0.1621, 0.0202, 0.2825]], "relaxed_in": "r²SCAN+rVV10", "starting_structure": "a calculated one from the Alexandria database"}, "values": {"refractive_index_at_long_wavelengths": 2.5, "electronic_permittivity": 6.23, "refractive_index_at_589_nm": 2.69, "refractive_index_at_589_nm_by_polarisation": {"along a": 2.67, "along b": 2.69, "along c": 2.72}, "birefringence_at_long_wavelengths": 0.008, "birefringence_at_589_nm": 0.055, "abbe_number": 8.1, "onset_of_direct_absorption_at_1_per_μm_eV": 2.79, "onset_above_band_gap_eV": 0.17, "onset_of_direct_absorption_at_10_per_μm_eV": 2.98, "direct_absorption_at_589_nm_per_μm": 0, "efficiency_of_an_ideal_solar_cell_0.5_μm_thick_by_direct_absorption_percent": 6.6}, "ground_state": {"method": "r²SCAN+rVV10", "program": "dft", "energy_above_hull_meV_per_atom": 69, "magnetic_order": "none"}, "notes_on_the_results": {"notes": ["Every transition is moved up by 0.55 eV, which makes the least direct gap 2.79 eV, as in HSE06. The band gap in HSE06 is 2.63 eV, and without phonons nothing is absorbed between the two.", "The transition across r²SCAN+rVV10's least direct gap, at a point near k = (0, 1, 0.26), is weak: its Kane energy 2|p|²/m is 0.17 eV, as a mean over polarisations (0.00 along a, 0.51 along b and 0.00 along c). The first transition at that point whose mean Kane energy is 1 eV or more lies 1.13 eV higher.", "Some polarisation reaches 1 per μm at 2.79 eV, and at 2.91 eV all of them do, a spread of 0.13 eV. By axis, it is first reached at 2.91 eV along a, 2.79 eV along b and 2.79 eV along c.", "Up to 10 eV, the mean ε₂, smoothed, has peaks of 8.0 at 5.2 eV and 8.9 at 7.2 eV.", "Sunlight (AM1.5G) offers 4.7 mA/cm² above the band gap of 2.63 eV, of which a film 500 nm thick on a mirror, with no reflection at its front, absorbs 3.1 by direct transitions. With only the radiative loss of a perfect absorber with that gap, a film's efficiency would be 6.6%."]}, "run_times": {"this_property": ["HSE06 single point with band energies (20 atoms, 16 k-points, bands at 3 k-points): 42 s on 16 vCPUs (AMD EPYC).", "r²SCAN+rVV10 single point with independent-particle optics, 2 runs (20 atoms, 36 k-points): 89 s (1 k-point for the optics, 108 empty bands) and 24 min (169 empty bands) on 4 vCPUs (AMD EPYC).", "Together these used 1.9 vCPU-hours."]}}